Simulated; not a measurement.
{"formula": "Mn4OF6", "space_group": "P4_2/nmc", "property": "relaxed structure and formation energy", "method": {"name": "r²SCAN+U (U = 1.7 eV on Mn)", "program": "dft", "known_error": "On oxides and halides with a U in our tests, it missed measured formation enthalpies by 0.03 eV per atom and volumes by 1% on average. Its competing phases and elements may have used any of our builds. Put on one zero, their energies agreed within 0.13 meV per atom in nine of ten, but about one magnetic run in fifty ended in another state."}, "notes": ["A learned potential took the relaxation's first steps, and DFT finished it. No distortion of lower symmetry was looked for, except any that an order of spins or orbitals brings, so the crystal may be unstable against one.", "The hull is built from a list of measured and predicted phases of these elements, in the same method. Most of those were relaxed by a learned potential and then loosely by DFT, which in a few left the potential's cell as it was.", "The energies of the metals with a U, and of O₂, F₂ and Cl₂, each have a shift that is fitted to measured formation enthalpies.", "In our tests on fluorides of Cr and Co, the method favoured the metal's higher valence by about 0.2 eV per metal atom, which bears on the energy above the hull.", "A label such as F1 counts that element's sites, in the structure's order.", "The formation energy is relative to Mn's fitted energy, O₂'s fitted energy and F₂'s fitted energy.", "The relaxed crystal is itself among the listed phases, one from the Materials Project.", "In our tests on five chlorides and bromides, the gap in r²SCAN with a U was up to 1.5 eV too narrow. We have tested no fluoride, whose gap may be several eV too narrow.", "r²SCAN+U can choose the wrong magnetic order, or give one to a crystal that really has none."], "caution": "Some of these results are doubtful; see the notes after them.", "structure": {"origin_choice": 2, "cell": {"a": 7.169, "c": 5.151}, "sites": [["Mn", "8g", 0.25, 0.0003, 0.0557], ["O", "2a", 0.75, 0.25, 0.75], ["F", "4d", 0.25, 0.25, 0.3325], ["F", "8f", 0.5409, 0.4591, 0.25]], "relaxed_in": "r²SCAN+U (U = 1.7 eV on Mn)", "before_relaxation": {"source": "a calculated one from the Materials Project", "space_group": "P4_2/nmc", "origin_choice": 2, "cell": {"a": 7.282, "c": 5.243}, "sites": [["Mn", "8g", 0.25, 0.0001, 0.054], ["O", "2a", 0.75, 0.25, 0.75], ["F", "4d", 0.25, 0.25, 0.3325], ["F", "8f", 0.5402, 0.4598, 0.25]]}}, "values": {"formation_energy_eV_per_atom": -2.771, "energy_above_hull_meV_per_atom": 4, "band_gap_eV": 3.03, "gap_is_direct": true, "least_direct_gap_eV": 3.03, "density_g_per_cm3": 4.39, "volume_Å3_per_atom": 12.04, "magnetic_order": "antiferromagnetic", "kind_of_order_is_decided_in_this_method": true, "net_moment_μB_per_formula_unit": 0.0, "dimensions_of_bonding": 3, "is_polar": false, "nearest_neighbours_Å": {"Mn–O": 2.05, "Mn–F": 2.13}, "neighbours": {"Mn": "1 O at 2.05 Å and 6 F at 2.13 to 2.33 Å", "O": "4 Mn at 2.05 Å", "F1": "4 Mn (2 at 2.13 and 2 at 2.29 Å)", "F2": "4 Mn (2 at 2.19 and 2 at 2.33 Å)"}, "shortest_distances_of_other_pairs_Å": {"Mn–Mn": 3.23}, "lowest_mixture_of_other_formulas": [{"formula": "MnF2", "space_group": "P4_2/mnm", "share_of_atoms": 0.818, "formation_energy_eV_per_atom": -2.953, "structure_is_from": "the Materials Project"}, {"formula": "MnO", "space_group": "Fm-3m", "share_of_atoms": 0.182, "formation_energy_eV_per_atom": -1.97, "structure_is_from": "the Materials Project"}], "energy_above_that_mixture_meV_per_atom": 4}, "notes_on_the_results": {"notes": ["Through its 1 O and 6 F, Mn shares edges with 9 Mn, and corners with 3 Mn.", "Learned potentials relaxed some other structures of this formula and put them higher, and DFT didn't calculate them, so one may still be lower. The nearest is in space group P6_3mc, and is estimated to lie about 45 meV per atom higher.", "In its magnetic order, a distortion shifts atoms by up to 0.02 Å, which is averaged out in the structure that is given.", "Occupations of the d shells' natural orbitals, out of 1 for each spin, with U = 1.7 eV on Mn: Mn, majority 1.00 × 4, 0.99 and minority 0.09, 0.05, 0.04, 0.03, 0.02.", "The band gap is direct, at Γ."]}, "run_times": {"relaxation_and_ground_state": ["The learned potential PET-OMat, first guess at the structure, which DFT may not use (22 atoms): 9 s on 4 vCPUs (AMD EPYC).", "r²SCAN+U single point, 10 runs (22 atoms, spin-polarised): from 15 s (54 k-points, light settings) to 37 s (48 k-points, light settings) on 4 vCPUs (AMD EPYC), summing to 4.4 min.", "r²SCAN+U single point, 29 runs (spin-polarised): from 9 s (22 atoms, 48 k-points, light settings) to 42 s (44 atoms, 72 k-points) on 16 vCPUs (AMD EPYC), summing to 7.1 min.", "r²SCAN+U relaxation, 4 runs (spin-polarised): from 16 s (22 atoms, 48 k-points, 6 steps) to 42 s (22 atoms, 48 k-points, 5 steps) on 16 vCPUs (AMD EPYC), summing to 1.7 min.", "r²SCAN+U single point with band energies, 2 runs (22 atoms, 144 k-points, spin-polarised): 30 s (bands at 5 k-points) and 50 s (bands at 71 k-points) on 16 vCPUs (AMD EPYC).", "Together these used 3.0 vCPU-hours."]}}